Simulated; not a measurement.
{"series": "Core levels after a step on α-cristobalite SiO₂(101) with 4.9 single silanols per nm²: first HfL₄ binds at O–H and loses L as HL; and in this step glycol replaces the grafted group's L with OCH₂CH₂OH, releasing HL", "what_changes": "the ligand L", "about": "These values are gathered from the members' own records, and the series may have further members that aren't given here. A pair of members is compared in the methods that have both. The methods disagree on it if two put it in opposite orders, each by more than any stated margin, and it's otherwise too close to tell if one is within that margin. Signs are counted likewise. A percentage is null where the mean size is within the margin. Agreement between methods doesn't show that they're right.", "quantities": [{"quantity": "Hf 4f7/2 binding energy from the clean face's vacuum level, in eV", "methods_and_checks": ["Plane-wave PAW DFT in VASP 6.6.1, as the difference of total energies with and without a core hole, corrected on a surface for the hole's periodic images. Each functional takes the same structure, which r²SCAN+rVV10 in our DFT code relaxed, mostly from a learned potential's proposal. Each element's binding energies are tied to one measured line, so the functionals' agreement on their size shows little, and it's their changes between members that test them. The runs have a frozen core, and on our test molecules r²SCAN's 2p shifts of Al, Si, P and S were on average 6 to 7% larger than all-electron PySCF's, by up to 0.6 eV, and some metals' were off by as large a share or more. A small shift whose initial- and final-state parts nearly cancel can be off by a larger one. A member with unlike atoms of an element gives the sort that its note names. Unless the quantity names an element, that atom can be of another element from one member to the next, as the one that binds comes first. Outside metals each face has its own zero, its vacuum level, so a change of binding energy between faces includes that of their potentials, and spectra wouldn't show it as it stands. Members can differ in their site and coverage, and their own records have the known errors."], "members": [{"member": "Cl", "note": "4f7/2 of Hf in C2H5Cl2HfO2, bonded to 2 O and 2 Cl, and to 2 O of the surface; its sort is unchecked against measurements", "r²SCAN": 22.94, "HSE06": 22.97, "PBEsol": 22.53}, {"member": "NEtMe", "note": "4f7/2 of Hf in C8H21HfN2O2, bonded to O and 2 N, and to 2 O of the surface; its sort is unchecked against measurements", "r²SCAN": 21.39, "HSE06": 21.41, "PBEsol": 21.06}], "agreement": {"margin": 0.1, "all methods": {"on_each_member's_sign": {"agree": 2, "disagree": 0}, "on_each_pair's_order": {"agree": 1, "disagree": 0}}, "HSE06 against r²SCAN": {"on_each_member's_sign": {"agree": 2, "disagree": 0}, "on_each_pair's_order": {"agree": 1, "disagree": 0}, "mean_difference": 0.025, "mean_absolute_difference_as_percent_of_the_mean_size": 0.1, "mean_absolute_difference_in_changes_between_members_as_percent_of_their_mean_size": 0.6}, "PBEsol against r²SCAN": {"on_each_member's_sign": {"agree": 2, "disagree": 0}, "on_each_pair's_order": {"agree": 1, "disagree": 0}, "mean_difference": -0.37, "mean_absolute_difference_as_percent_of_the_mean_size": 1.7, "mean_absolute_difference_in_changes_between_members_as_percent_of_their_mean_size": 5.2}}}, {"quantity": "O 1s binding energy from the clean face's vacuum level, in eV", "methods_and_checks": ["Plane-wave PAW DFT in VASP 6.6.1, as the difference of total energies with and without a core hole, corrected on a surface for the hole's periodic images. Each functional takes the same structure, which r²SCAN+rVV10 in our DFT code relaxed, mostly from a learned potential's proposal. Each element's binding energies are tied to one measured line, so the functionals' agreement on their size shows little, and it's their changes between members that test them. The runs have a frozen core, and on our test molecules r²SCAN's 2p shifts of Al, Si, P and S were on average 6 to 7% larger than all-electron PySCF's, by up to 0.6 eV, and some metals' were off by as large a share or more. A small shift whose initial- and final-state parts nearly cancel can be off by a larger one. A member with unlike atoms of an element gives the sort that its note names. Unless the quantity names an element, that atom can be of another element from one member to the next, as the one that binds comes first. Outside metals each face has its own zero, its vacuum level, so a change of binding energy between faces includes that of their potentials, and spectra wouldn't show it as it stands. Members can differ in their site and coverage, and their own records have the known errors."], "members": [{"member": "Cl", "note": "1s of O in C2H5Cl2HfO2, bonded to C and Hf; its sort is unchecked against measurements", "r²SCAN": 537.47, "HSE06": 537.45, "PBEsol": 537.58}, {"member": "NEtMe", "note": "1s of O in C8H21HfN2O2, bonded to C and Hf; its sort is unchecked against measurements", "r²SCAN": 536.96, "HSE06": 536.93, "PBEsol": 537.07}], "agreement": {"margin": 0.1, "all methods": {"on_each_member's_sign": {"agree": 2, "disagree": 0}, "on_each_pair's_order": {"agree": 1, "disagree": 0}}, "HSE06 against r²SCAN": {"on_each_member's_sign": {"agree": 2, "disagree": 0}, "on_each_pair's_order": {"agree": 1, "disagree": 0}, "mean_difference": -0.025, "mean_absolute_difference_as_percent_of_the_mean_size": 0.0, "mean_absolute_difference_in_changes_between_members_as_percent_of_their_mean_size": 2.0}, "PBEsol against r²SCAN": {"on_each_member's_sign": {"agree": 2, "disagree": 0}, "on_each_pair's_order": {"agree": 1, "disagree": 0}, "mean_difference": 0.11, "mean_absolute_difference_as_percent_of_the_mean_size": 0.0, "mean_absolute_difference_in_changes_between_members_as_percent_of_their_mean_size": 0.0}}}, {"quantity": "C 1s binding energy from the clean face's vacuum level, in eV", "methods_and_checks": ["Plane-wave PAW DFT in VASP 6.6.1, as the difference of total energies with and without a core hole, corrected on a surface for the hole's periodic images. Each functional takes the same structure, which r²SCAN+rVV10 in our DFT code relaxed, mostly from a learned potential's proposal. Each element's binding energies are tied to one measured line, so the functionals' agreement on their size shows little, and it's their changes between members that test them. The runs have a frozen core, and on our test molecules r²SCAN's 2p shifts of Al, Si, P and S were on average 6 to 7% larger than all-electron PySCF's, by up to 0.6 eV, and some metals' were off by as large a share or more. A small shift whose initial- and final-state parts nearly cancel can be off by a larger one. A member with unlike atoms of an element gives the sort that its note names. Unless the quantity names an element, that atom can be of another element from one member to the next, as the one that binds comes first. Outside metals each face has its own zero, its vacuum level, so a change of binding energy between faces includes that of their potentials, and spectra wouldn't show it as it stands. Members can differ in their site and coverage, and their own records have the known errors."], "members": [{"member": "Cl", "note": "1s of C in C2H5Cl2HfO2, bonded to 2 H, O and C; its sort is unchecked against measurements", "r²SCAN": 292.56, "HSE06": 292.6, "PBEsol": 292.5}, {"member": "NEtMe", "note": "1s of C in C8H21HfN2O2, bonded to 3 H and N; its sort is unchecked against measurements", "r²SCAN": 290.91, "HSE06": 290.93, "PBEsol": 290.89}], "agreement": {"margin": 0.1, "all methods": {"on_each_member's_sign": {"agree": 2, "disagree": 0}, "on_each_pair's_order": {"agree": 1, "disagree": 0}}, "HSE06 against r²SCAN": {"on_each_member's_sign": {"agree": 2, "disagree": 0}, "on_each_pair's_order": {"agree": 1, "disagree": 0}, "mean_difference": 0.03, "mean_absolute_difference_as_percent_of_the_mean_size": 0.0, "mean_absolute_difference_in_changes_between_members_as_percent_of_their_mean_size": 1.2}, "PBEsol against r²SCAN": {"on_each_member's_sign": {"agree": 2, "disagree": 0}, "on_each_pair's_order": {"agree": 1, "disagree": 0}, "mean_difference": -0.04, "mean_absolute_difference_as_percent_of_the_mean_size": 0.0, "mean_absolute_difference_in_changes_between_members_as_percent_of_their_mean_size": 2.4}}}, {"quantity": "shift from the substrate's own line, of a surface atom that the species has changed, in eV", "methods_and_checks": ["Plane-wave PAW DFT in VASP 6.6.1, as the difference of total energies with and without a core hole, corrected on a surface for the hole's periodic images. Each functional takes the same structure, which r²SCAN+rVV10 in our DFT code relaxed, mostly from a learned potential's proposal. Each element's binding energies are tied to one measured line, so the functionals' agreement on their size shows little, and it's their changes between members that test them. The runs have a frozen core, and on our test molecules r²SCAN's 2p shifts of Al, Si, P and S were on average 6 to 7% larger than all-electron PySCF's, by up to 0.6 eV, and some metals' were off by as large a share or more. A small shift whose initial- and final-state parts nearly cancel can be off by a larger one. A member with unlike atoms of an element gives the sort that its note names. Unless the quantity names an element, that atom can be of another element from one member to the next, as the one that binds comes first. Outside metals each face has its own zero, its vacuum level, so a change of binding energy between faces includes that of their potentials, and spectra wouldn't show it as it stands. Members can differ in their site and coverage, and their own records have the known errors."], "members": [{"member": "Cl", "note": "1s of surface O bonded to Si, and to Hf of the species; its sort is unchecked against measurements", "r²SCAN": -0.92, "HSE06": -0.92, "PBEsol": -0.87}, {"member": "NEtMe", "note": "1s of surface O bonded to Si, and to Hf of the species; its sort is unchecked against measurements", "r²SCAN": -1.6, "HSE06": -1.6, "PBEsol": -1.54}], "agreement": {"margin": 0.1, "all methods": {"on_each_member's_sign": {"agree": 2, "disagree": 0}, "on_each_pair's_order": {"agree": 1, "disagree": 0}}, "HSE06 against r²SCAN": {"on_each_member's_sign": {"agree": 2, "disagree": 0}, "on_each_pair's_order": {"agree": 1, "disagree": 0}, "mean_difference": 0.0, "mean_absolute_difference_as_percent_of_the_mean_size": 0.0, "mean_absolute_difference_in_changes_between_members_as_percent_of_their_mean_size": 0.0}, "PBEsol against r²SCAN": {"on_each_member's_sign": {"agree": 2, "disagree": 0}, "on_each_pair's_order": {"agree": 1, "disagree": 0}, "mean_difference": 0.055, "mean_absolute_difference_as_percent_of_the_mean_size": 4.4, "mean_absolute_difference_in_changes_between_members_as_percent_of_their_mean_size": 1.5}}}]}